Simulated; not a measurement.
{"formula": "Ta3Se4", "space_group": "C2/m", "property": "magnetic moments under pressure", "method": {"name": "r²SCAN, from cells of slightly less and more volume with the shape and atoms relaxed, at 0 K", "program": "dft", "known_error": "In our tests of r²SCAN on three strongly magnetic metals, the net moment's fall with pressure was within 12% of the measured one in two of them, but three times too small in YFe₂, and in 29 crystals whose d ln m/d ln V was 1 or more, another meta-GGA found no magnetic order in half, and typically differed by a factor of two in the rest."}, "notes": ["The values leave out spin–orbit coupling.", "The remaining notes are on the crystal's structure and ground state.", "The magnetic orders were compared without spin–orbit coupling, which is strong on Ta, and can change which is lowest."], "caution": "The crystal's structure or ground state is in some doubt; see the notes after the results.", "structure": {"cell": {"a": 14.132, "b": 3.401, "c": 6.351, "beta": 114.28}, "sites": [["Ta", "2a", 0, 0, 0], ["Ta", "4i", 0.2563, 0, 0.3282], ["Se", "4i", 0.1018, 0, 0.4455], ["Se", "4i", 0.3615, 0, 0.0271]], "relaxed_in": "r²SCAN", "starting_structure": "a guess, made by putting other elements into another crystal's structure, and relaxing or resizing it with learned potentials"}, "values": {"log_moment_slope_with_log_volume": 6.17, "hydrostatic_bulk_modulus_GPa": 97.5}, "ground_state": {"method": "r²SCAN", "program": "dft", "energy_above_hull_meV_per_atom": 75, "magnetic_order": "antiferromagnetic"}, "notes_on_the_results": {"notes": ["With 2% less and more volume (steps of 0.02 in ln V), and the shape and atoms relaxed, in the same magnetic order, the pressure changes by +2.06 and −1.84 GPa, which is a bulk modulus of 97.5 GPa. Each 1% of volume changes a by 0.36%, b by 0.38% and c by 0.34%, and the angles too.", "The integral of the spin density's size, which is 0.15 μB per atom, changes by −13.08% when squeezed and by +11.59% when stretched, so d ln m/d ln V is 6.17.", "The remaining notes are on the crystal's structure and ground state.", "The crystal lies 75 meV per atom above another structure of this formula, one built by analogy with a form of Nb₃Se₄, in space group P6_3/m.", "Only some starts reach its moments, and DFT often gives such a metal moments that the real one lacks, so this one's may not be real."]}, "run_times": {"this_property": ["r²SCAN relaxation in a fixed cell, 9 runs (14 atoms, 336 k-points, spin-polarised): from 61 s (3 steps) to 2.0 min (6 steps) on 16 vCPUs (AMD EPYC), summing to 13 min."]}}